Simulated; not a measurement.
{"formula": "CoIr3", "space_group": "Pmm2", "property": "orbital make-up of the electronic states", "method": {"name": "r²SCAN, with Löwdin's projections of the states", "program": "our DFT code", "known_error": "In our tests on 61 crystals, our DFT code and VASP agreed within 0.05 eV on a centre and 1 point on a share nine times in ten, but another choice of orbitals often changes a share by 10 to 60% of itself, and typically moves a centre by 0.1 eV, or by 0.3 for an early metal's d and 0.7 for a metal's p."}, "notes": ["Our DFT code projects the states on free atoms' orbitals, made orthogonal by Löwdin's method, and our own script averages over energy, so counts and shares are approximate.", "A shell's centre is the mean energy of the middle 80% of its filled states, over all its element's atoms, and its marks are the means around their 10% and 90% points. Its count includes its share of the bonds, so a formally empty shell has one too.", "Energies are from the Fermi level, and states are counted down to −12 eV. A shell may have gaps between its marks, so its centre is a mean and needn't be a level. Weight in a distant band can pull a mark far out, and the centre too.", "Densities of states are of both spins, and are converged to about 5%, except beside narrow peaks and in dips. Those at the Fermi level are averaged over about 0.1 eV, so beside a steep edge they take in its tail.", "The rest of the states lies in shells that aren't named, such as most elements' outer s, or in no orbital, as between the atoms. Most metals' empty p shells aren't projected on, so their neighbours' counts and shares take in part of that weight.", "These states are calculated without spin–orbit coupling, which would split Ir 5d.", "The remaining notes are on the crystal's structure and ground state.", "r²SCAN puts the magnetic metals Cr, Fe and Co too low in energy beside many of their compounds, so one that has been made can seem unstable, most of all where that element is among its competing phases.", "r²SCAN can give a metal moments that are too large, or that the real one lacks, and can choose the wrong order."], "caution": "The crystal's structure or ground state is in some doubt; see the notes after the results.", "structure": {"cell": {"a": 2.701, "b": 4.31, "c": 4.673}, "sites": [["Co", "1a", 0, 0, 0], ["Ir", "1b", 0, 0.5, 0.3283], ["Ir", "1c", 0.5, 0, 0.499], ["Ir", "1d", 0.5, 0.5, 0.8353]], "relaxed_in": "r²SCAN", "starting_structure": "a calculated one from the Alexandria database"}, "values": {"filled_shells": {"Co 3d": {"electrons_per_atom": 7.6, "centre_eV": -2.92, "lower_mark_eV": -5.3, "upper_mark_eV": -0.7}, "Ir 5d": {"electrons_per_atom": 7.9, "centre_eV": -3.92, "lower_mark_eV": -6.8, "upper_mark_eV": -0.9}}, "states_at_the_fermi_level_per_eV_per_atom": 0.78, "mean_states_per_eV_per_atom_in_ranges_from_the_fermi_level": {"−1.5 to 0 eV": 1.03, "−0.3 to 0 eV": 0.8, "0 to 0.3 eV": 0.85, "0 to 1.5 eV": 1.1}, "shares_at_the_fermi_level_percent": {"Ir 5d": 59, "Co 3d": 34, "the rest": 6}, "states_at_the_fermi_level_per_eV_per_atom_of_its_element": {"Co 3d": 1.07, "Ir 5d": 0.62}}, "ground_state": {"method": "r²SCAN", "program": "our DFT code", "energy_above_hull_meV_per_atom": 32, "magnetic_order": "ferromagnetic"}, "notes_on_the_results": {"notes": ["Within 1.5 eV of the Fermi level the density of states, per eV and atom and averaged over about 0.1 eV, is highest (1.36) at +0.85 eV. Within 1.5 eV of the Fermi level it is lowest (0.60) at the upper end of that range.", "The remaining notes are on the crystal's structure and ground state.", "Another structure of this formula, one built by analogy with a form of NiIr₃, in space group I4/mmm, lies 30 meV per atom below the crystal."]}, "run_times": {"this_property": ["Our DFT code, r²SCAN single point with density of states (4 atoms, 832 k-points, 5,040-point k-mesh for the density of states, spin-polarised): 48 s on 16 vCPUs (AMD EPYC)."]}}